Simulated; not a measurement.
{"material": "Pd₅In₃ with Bi on 5 of 12 In sites", "family": "alloyed compounds of solder joints and wire bonds", "design": {"compound": "Pd5In3", "pad_additive": "none", "pad_percent": 10, "solder_additive": "Bi", "solder_percent": 40}, "formula": "Pd20In7Bi5", "started_from": "a measured structure of the plain compound (Zeitschrift für Metallkunde 50, 534, 1959; Crystallography Open Database 1539292)", "space_group_of_that_start": "Pbam", "method": "r²SCAN, at 0 K, with the cell and atoms relaxed and without spin–orbit coupling. Most runs of bands are", "check_against_measurements": {"summary": "For plain compounds the change of volume passed its check against diffraction, where differences between two missed by 1.6 percentage points (root mean square, 106 crystals), or 2.1 for those of Fe and Co (19). So did an additive's effect on it in alloys without Fe or Co, missing by 0.8 in 10 series. The heat was compared with calorimetry on 52 crystals, and on 11 additions, whose effects it missed by 3.7 kJ for each mole of atoms, against a bar of 2.5, and the energy above rivals is unchecked.", "properties": {"change of volume": {"bar": "missed, with an error in an additive's effect of 1.01 percentage points in alloys with Fe or Co, the only ones that missed, against a bar of 1 and 1.7 for predicting no change", "least_change_taken_as_resolved": "2.2 percentage points"}, "heat of reaction": {"bar": "missed, with an error in a change of 11 kJ for each mole of atoms, against a bar of 8 and 27 for predicting no change", "least_change_taken_as_resolved": "11.1 kJ/mol of atoms"}}}, "warnings": "The compound is in the lowest of the ordered structures that were tried, which isn't always the one that is known, and it may form only when hot or under pressure. Most measured compounds of Cu, Ni, Fe and Co give out more heat than is calculated, so a positive heat needn't mean that one doesn't form. The rivals are the elements and a list of binary compounds, calculated in the same way, with no solid solutions or ternary compounds. Phonons aren't tested.", "volume_change_on_forming_from_the_solid_elements_percent": -14.0, "heat_of_formation_kJ_per_mole_of_atoms": -40.99, "energy_above_its_rivals_kJ_per_mole_of_atoms": 5.67, "rivals_lowest_mixture_by_shares_of_the_atoms": {"Pd2In": 0.562, "Pd3In": 0.125, "PdBi": 0.312}, "largest_move_of_an_atom_on_relaxing_angstrom": 0.89, "largest_strain_of_the_cells_shape_percent": 10.1, "passes_the_test_of_stability": false, "test_of_stability": "On relaxing, no atom moves by over 0.6 Å and the cell's shape strains by at most 12%. The crystal also lies at most 5 kJ for each mole of atoms above its rivals, or, if the compound without additives already lies above its own rivals, at most 5 kJ more than that.", "volume_cubic_angstrom_per_atom": 17.916, "density_g_per_cm3": 11.519, "structure_before_relaxing": {"cell_angstrom": [[5.784, -4.3783, 0.0], [5.784, 4.3783, 0.0], [-5.784, 0.0, 11.3821]], "symbols": ["Pd", "Pd", "Pd", "Pd", "Pd", "Pd", "Pd", "Pd", "Pd", "Pd", "Bi", "In", "In", "In", "Bi", "Bi", "Pd", "Pd", "Pd", "Pd", "Pd", "Pd", "Pd", "Pd", "Pd", "Pd", "Bi", "In", "In", "In", "Bi", "In"], "fractional_positions": [[0.5, 0.0, 0.0], [0.5, 0.0, 0.5], [0.59, 0.09, 0.27], [0.41, 0.91, 0.73], [0.32, 0.82, 0.23], [0.68, 0.18, 0.77], [0.465, 0.465, 0.61], [0.035, 0.035, 0.39], [0.355, 0.355, 0.89], [0.145, 0.145, 0.11], [0.75, 0.25, 0.5], [0.25, 0.75, 0.0], [0.595, 0.595, 0.85], [0.905, 0.905, 0.15], [0.245, 0.245, 0.65], [0.255, 0.255, 0.35], [0.0, 0.5, 0.0], [0.0, 0.5, 0.5], [0.09, 0.59, 0.27], [0.91, 0.41, 0.73], [0.82, 0.32, 0.23], [0.18, 0.68, 0.77], [0.965, 0.965, 0.61], [0.535, 0.535, 0.39], [0.855, 0.855, 0.89], [0.645, 0.645, 0.11], [0.25, 0.75, 0.5], [0.75, 0.25, 0.0], [0.095, 0.095, 0.85], [0.405, 0.405, 0.15], [0.745, 0.745, 0.65], [0.755, 0.755, 0.35]]}, "structure_after_relaxing": {"cell_angstrom": [[5.7153, -4.252, 0.4595], [5.7153, 4.252, 0.4595], [-4.8145, -0.0, 11.4087]], "symbols": ["Pd", "Pd", "Pd", "Pd", "Pd", "Pd", "Pd", "Pd", "Pd", "Pd", "Bi", "In", "In", "In", "Bi", "Bi", "Pd", "Pd", "Pd", "Pd", "Pd", "Pd", "Pd", "Pd", "Pd", "Pd", "Bi", "In", "In", "In", "Bi", "In"], "fractional_positions": [[0.50766, 0.00858, 0.00055], [0.44524, -0.08736, 0.48441], [0.56036, 0.05263, 0.24275], [0.46313, 0.96381, 0.7581], [0.3036, 0.79933, 0.23329], [0.72073, 0.22175, 0.77607], [0.5466, 0.5466, 0.63552], [-0.02252, -0.02252, 0.36786], [0.37653, 0.37653, 0.89798], [0.14053, 0.14053, 0.10309], [0.6938, 0.1889, 0.498], [0.25898, 0.75793, 0.00296], [0.62669, 0.62669, 0.86765], [0.89129, 0.89129, 0.13471], [0.29647, 0.29647, 0.64981], [0.2098, 0.2098, 0.34409], [0.00858, 0.50766, 0.00055], [-0.08736, 0.44524, 0.48441], [0.05263, 0.56036, 0.24275], [0.96381, 0.46313, 0.7581], [0.79933, 0.3036, 0.23329], [0.22175, 0.72073, 0.77607], [1.04601, 1.04601, 0.63975], [0.4848, 0.4848, 0.36877], [0.87581, 0.87581, 0.89942], [0.64198, 0.64198, 0.1036], [0.1889, 0.6938, 0.498], [0.75793, 0.25898, 0.00296], [0.12795, 0.12795, 0.86988], [0.3904, 0.3904, 0.1359], [0.79815, 0.79815, 0.65206], [0.71057, 0.71057, 0.33775]]}, "unchecked_band_gap_on_the_k_mesh_eV_negative_for_an_overlap": {"r²SCAN": -0.32, "HSE06 (r²SCAN's plus their difference on a coarser mesh)": -0.44}, "additives_sites": "One ordered arrangement, the lowest that the learned potential PET-MAD found on relaxing candidates. It also gave the starting volume.", "unused_percentage": "Where the design's additive is \"none\", nothing is added, and the percentage beside it has no effect.", "run_times": ["search of arrangements with the learned potential PET-MAD (32 atoms): 136 s on 16 vCPUs (AMD EPYC).", "r²SCAN relaxation of the cell, 2 runs (32 atoms): 2,149 to 3,315 s each on 16 vCPUs (AMD EPYC, Intel Xeon).", "r²SCAN bands in the DFT code, 2 runs (32 atoms): 23 to 188 s each on 16 vCPUs (AMD EPYC).", "HSE06 bands in the DFT code (32 atoms): 807 s on 60 vCPUs (AMD EPYC)."]}